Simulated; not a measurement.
{"formula": "C12H28Br12Cu6N4Pb", "space_group": "R-3", "property": "band gap under pressure", "method": {"name": "r²SCAN+rVV10, from cells of slightly less and more volume with the shape and atoms relaxed, at 0 K", "program": "dft", "known_error": "In our tests of r²SCAN on nine mostly stiff crystals without moments, the gap's dE/d ln V was on average 1.0 eV from the measured one and its dE/dP 7 meV per GPa, though a soft crystal's error per GPa can be many times that."}, "notes": ["The slopes leave out spin–orbit coupling, which can change them.", "The remaining notes are on the crystal's structure and ground state.", "r²SCAN binds monovalent Cu in halides too weakly against divalent Cu and the metal, by 0.3 to 0.5 eV for each Cu atom in our tests against measurement. So it makes the real CuCl, CuBr and CuI unstable, and halides with less Cu too stable.", "r²SCAN+rVV10 puts Cu's and Ag's filled d levels too high, so such a compound's gap is typically 0.6 to 1.1 eV too narrow, and can close.", "With spin–orbit coupling a gap in r²SCAN+rVV10 is usually too narrow, so it needn't be nearer the real one than the gap without."], "caution": "Some of these results are doubtful; see the notes after them.", "values": {"gap_slope_with_pressure_meV_per_GPa": 26.3, "gap_slope_with_log_volume_eV": -0.61, "least_direct_gap_slope_with_log_volume_eV": -0.73, "hydrostatic_bulk_modulus_GPa": 23.1}, "structure": {"cell": {"a": 11.168, "c": 22.587}, "sites": [["N", "6c", 0, 0, 0.1974], ["N", "6c", 0, 0, 0.3073], ["H", "6c", 0, 0, 0.1517], ["H", "6c", 0, 0, 0.3529], ["H", "18f", 0.0053, 0.1903, 0.1989], ["H", "18f", -0.0195, 0.8032, 0.6977], ["H", "18f", 0.0576, 0.2106, 0.694], ["H", "18f", 0.0423, 0.2049, 0.7982], ["Pb", "3a", 0, 0, 0], ["Cu", "18f", 0.074, 0.226, 0.5311], ["C", "18f", 0.0575, 0.9118, 0.7816], ["C", "18f", 0.0517, 0.9066, 0.7139], ["Br", "18f", 0.0287, 0.8053, 0.0834], ["Br", "18f", 0.0763, 0.2353, 0.4231]], "relaxed_in": "r²SCAN+rVV10", "starting_structure": "a measured one from the Crystallography Open Database"}, "ground_state": {"method": "r²SCAN+rVV10", "program": "dft", "energy_above_hull_meV_per_atom": 115, "band_gap_eV": 2.4, "band_gap_with_spin_orbit_eV": 2.16, "magnetic_order": "none"}, "notes_on_the_results": {"notes": ["With 2% less and more volume (steps of 0.02 in ln V), and the shape and atoms relaxed, the pressure changes by +0.49 and −0.43 GPa, which is a bulk modulus of 23.1 GPa. Each 1% of volume changes a by 0.36% and c by 0.28%.", "The r²SCAN+rVV10 gap changes by +12 meV when squeezed and by −13 meV when stretched, so dE/d ln V is −0.61 eV and dE/dP is 26.3 meV per GPa.", "The least direct gap changes by +14 meV when squeezed and by −15 meV when stretched, so its dE/d ln V is −0.73 eV and its dE/dP is 31.5 meV per GPa.", "A slope of under 1 eV in the volume is within the method's error, so even its sign is unsure.", "The remaining notes are on the crystal's structure and ground state.", "Its volume ends 5% smaller than in the measured structure from which it began.", "The ground state's band edges weren't searched for again with spin–orbit coupling, so its gap with that may be too wide."]}, "run_times": {"this_property": ["r²SCAN+rVV10 relaxation in a fixed cell, 5 runs (63 atoms, 4×4×4 k-mesh): from 13 s (1 step) to 82 s (6 steps) on 16 vCPUs, summing to 3.9 min.", "r²SCAN+rVV10 single point with band energies, 3 runs (63 atoms, 16 k-points, bands at 26 k-points): 17 to 28 s each on 16 vCPUs, summing to 72 s.", "Together these used 81 vCPU-minutes."]}}